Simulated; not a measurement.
{"formula": "LaFe2Al", "space_group": "Pmma", "property": "altermagnetism and spin splitting", "method": {"name": "r²SCAN", "program": "dft", "known_error": "Its classing of a given order agreed with a second analysis for all 137 antiferromagnets in our tests, so it is as sure as the calculated order and structure."}, "notes": ["These values belong to the calculated collinear order, which may well not be the real one, and another order would have others.", "In the calculated order, spins are parallel out to 6.59 Å, and opposed in all of the Fe2–Fe2 pairs at 6.62 Å and in none of the Fe1–Fe2 pairs at 6.86 Å. An element's sites are numbered as they come in the structure. The real crystal's pattern can be another.", "The remaining notes are on the crystal's structure and ground state.", "r²SCAN puts the magnetic metals Cr, Fe and Co too low in energy beside many of their compounds, so one that has been made can seem unstable, most of all where that element is among its competing phases.", "r²SCAN can give a metal moments that are too large, or that the real one lacks, and can choose the wrong order."], "caution": "The crystal's structure or ground state is in some doubt; see the notes after the results.", "structure": {"cell": {"a": 5.225, "b": 4.017, "c": 7.298}, "sites": [["La", "2e", 0.25, 0, 0.3246], ["Fe", "2b", 0, 0.5, 0], ["Fe", "2e", 0.25, 0, 0.9168], ["Al", "2f", 0.25, 0.5, 0.6977]], "relaxed_in": "r²SCAN", "starting_structure": "a calculated one from the Alexandria database"}, "values": {"is_altermagnet": false, "largest_spin_moment_within_a_sphere_μB": 2.59, "best_other_order_less_best_altermagnet_meV_per_magnetic_atom": -247}, "ground_state": {"method": "r²SCAN", "program": "dft", "energy_above_hull_meV_per_atom": 68, "magnetic_order": "antiferromagnetic", "kind_of_order_is_decided_in_this_method": false}, "notes_on_the_results": {"notes": ["It isn't an altermagnet, since a translation takes one spin's atoms to the other's, which makes the two spins' bands the same at every k-point. Of the orders that were searched, the best altermagnet lies 247 meV per Fe higher. That compares the best order of each sort on the structure and k-points of the search's rougher runs, and so leaves out what each gains by relaxing.", "The remaining notes are on the crystal's structure and ground state.", "The magnetic order is undecided, since the lowest states are too close to rank with confidence."]}}